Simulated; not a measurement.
{"formula": "La4Cu3Zn", "space_group": "Pmm2", "property": "electric field gradients and quadrupole couplings", "method": {"name": "r²SCAN", "program": "dft", "known_error": "In our tests on 74 crystals, 83 quadrupole couplings of various elements lay typically 10% from the measured ones, and within 25% four times in five, though small ones can be far off."}, "notes": ["The gradients are for atoms at rest. Vzz is the tensor's principal value of largest size. A coupling is the size of eQVzz/h, for the isotope's tabulated quadrupole moment Q (Stone, IAEA, INDC(NDS)-0833, 2021). A site's number counts its element's sites in the structure's order."], "caution": "Some of these results are doubtful; see the notes after them.", "structure": {"cell": {"a": 4.485, "b": 4.5, "c": 9.998}, "sites": [["La", "1a", 0, 0, 0], ["La", "1b", 0, 0.5, 0.3088], ["La", "1c", 0.5, 0, 0.4939], ["La", "1d", 0.5, 0.5, 0.7877], ["Cu", "1a", 0, 0, 0.698], ["Cu", "1b", 0, 0.5, 0.5937], ["Cu", "1c", 0.5, 0, 0.2059], ["Zn", "1d", 0.5, 0.5, 0.0961]], "relaxed_in": "r²SCAN", "starting_structure": "a calculated one from the Alexandria database"}, "values": {"sites": {"La1": {"Vzz_1e21_V_per_m2": 7.51, "asymmetry": 0.22, "isotope": "139La", "quadrupole_coupling_size_MHz": 37.4, "highest_NQR_line_MHz": 7.97}, "La2": {"Vzz_1e21_V_per_m2": 6.76, "asymmetry": 0.4, "isotope": "139La", "quadrupole_coupling_size_MHz": 33.7, "highest_NQR_line_MHz": 7.1}, "La3": {"Vzz_1e21_V_per_m2": 6.14, "asymmetry": 0.68, "isotope": "139La", "quadrupole_coupling_size_MHz": 30.6, "highest_NQR_line_MHz": 6.23}, "La4": {"Vzz_1e21_V_per_m2": 5.74, "asymmetry": 0.51, "isotope": "139La", "quadrupole_coupling_size_MHz": 28.6, "highest_NQR_line_MHz": 5.96}, "Cu1": {"Vzz_1e21_V_per_m2": -5.45, "asymmetry": 0.32, "Vzz_axis": "along b", "isotope": "63Cu", "quadrupole_coupling_size_MHz": 29.0, "highest_NQR_line_MHz": 14.7}, "Cu2": {"Vzz_1e21_V_per_m2": -6.41, "asymmetry": 0.82, "Vzz_axis": "along b", "isotope": "63Cu", "quadrupole_coupling_size_MHz": 34.1, "highest_NQR_line_MHz": 18.9}, "Cu3": {"Vzz_1e21_V_per_m2": -5.42, "asymmetry": 0.98, "isotope": "63Cu", "quadrupole_coupling_size_MHz": 28.8, "highest_NQR_line_MHz": 16.6}, "Zn": {"Vzz_1e21_V_per_m2": -4.63, "asymmetry": 0.32, "isotope": "67Zn", "quadrupole_coupling_size_MHz": 13.7, "highest_NQR_line_MHz": 4.02}}}, "ground_state": {"method": "r²SCAN", "program": "dft", "energy_above_hull_meV_per_atom": 18, "magnetic_order": "none"}, "notes_on_the_results": {"notes": ["By Löwdin's projections, Cu1's d orbitals hold 9.70 electrons, and dxy + dx²−y² − (dxz + dyz)/2 − dz² is −0.01, with z along the axis of Vzz; Cu2's d orbitals hold 9.69 electrons, and dxy + dx²−y² − (dxz + dyz)/2 − dz² is −0.02, with z along the axis of Vzz; Cu3's d orbitals hold 9.70 electrons, and dxy + dx²−y² − (dxz + dyz)/2 − dz² is −0.01, with z along the axis of Vzz. These counts move charge from anions to cations, so they compare only between sites with like neighbours, and to about 0.03 electron. A positive imbalance makes Vzz more positive, but uneven p orbitals, which aren't counted, often outweigh it.", "At La1, La2, La3, La4 and Zn, a coarser mesh of k-points may change the gradient by up to a quarter, or by 0.04 × 10²¹ V/m² where it is small.", "Where the asymmetry is near 1, Vzz's sign and axis say little.", "The remaining notes are on the crystal's structure and ground state.", "The crystal's relaxation moved far from the starting structure."]}, "run_times": {"this_property": ["r²SCAN single point with electric field gradients, 2 runs (8 atoms): 35 s (896 k-points) and 64 s (1,960 k-points) on 16 vCPUs (AMD EPYC).", "r²SCAN single point (8 atoms, 432 k-points): 72 s on 4 vCPUs (AMD EPYC).", "Together these used 31 vCPU-minutes."]}}